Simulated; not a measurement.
{"subject": "A step of wet etching: the Si–N bond of SiF₃–NHCH₃, attacked in water by H₃O⁺ (hydrolysis), with 3 further water molecules", "context": "The cluster is a free molecule that stands for one site of SiCN, with no lattice to hold it. The etchant is met in acid baths. Clusters and etchants are crossed systematically, so this needn't be a workable etch, and one step's rate isn't a film's etch rate.", "cluster_smiles": "C[NH:2][Si:1](F)(F)F", "etchant_smiles": "[OH3+:3]", "numbered_atoms": "1 is the centre, 2 leaves it, and 3 or an atom like it attacks. Protons on N, O, S and halogens are free to move, so the names are of the starting forms.", "total_charge": 1, "method": {"search": "A learned potential (OrbMol-v2), with a correction for the solvent that we fitted to DFT, searched at random for the complexes, intermediates and saddles, with protons passing directly or by way of the other molecules. It kept only paths on which the named etchant breaks the named bond, though a water may bind the centre too, and which leave the cluster's other bonds whole. So an attack by another of the molecules, on another bond or on a capping group may be faster. Most of that search ran on a quicker network that we taught to copy the potential, which then refined the lowest. All structures are closed shells, so no path by way of radicals, or of the solid's own electrons and holes, was searched.", "structures_and_vibrations": "B3LYP-D4 in PySCF, in a C-PCM continuum of water with SMD's radii (but at least 2 Å for metals), then converged the lowest candidates, followed each saddle downhill to both its ends by relaxations in short steps, and gave the vibrations, by differences of its forces. Its basis is def2-SVP on H to F, and def2-TZVP on heavier atoms without the main groups' f functions, with diffuse functions on N, chalcogens and halogens. Every structure, vibration and energy here is from DFT or beyond. ", "energies": "Final energies are single points by PySCF, in the def2-TZVPD basis with density fitting, in SMD's continuum of water at 25 °C, with SMD18's radii for Br and I and at least 2 Å for each metal. Elements past Kr have def2's scalar-relativistic core potentials, and there is no other relativity, no spin–orbit coupling and no counterpoise correction. The second continuum is C-PCM, with 1.2 times the van der Waals radii (1.32 Å for H, and at least 2.4 Å for metals) and no surface tensions. The values in a vacuum are on the same structures. There most ions with two or more negative charges don't bind their last electrons, which only the basis holds in. CCSD(T) is a composite estimate of its basis limit in a vacuum, with ωB97M-V's solvation energy added: Hartree–Fock in quadruple zeta, MP2's correlation extrapolated from triple and quadruple zeta (both by PySCF), and Psi4's DLPNO-CCSD(T) less its local MP2 in triple zeta, with its normal cut-offs, but for a tight one on pairs and looser ones on triples. The bases are jun-cc-pV(n+d)Z for H, B to F and Al to Cl, cc-pwCVnZ for the d block, and aug-cc-pwCVnZ less its highest diffuse shell for the heavier p block, with core potentials from Cu on. The d block's outer cores and the heavier p block's d shells are correlated, and other cores are frozen. On 14 small reactions of ours, the local approximation was 0.014 eV (0.6% of their mean size) from canonical CCSD(T) on average, and at most 0.04 eV (3%), and bound every complex a little too weakly. ωB97M-V was repeated in def2-QZVPPD, as a check of the basis. Psi4 repeated ωB97M-V as a second code, with PCMSolver's IEF-PCM on the same spheres, in the median of five tilings. It began from PySCF's orbitals in a small basis, and took from PySCF SMD's surface tensions and any core potentials' integrals.", "charges_and_bond_orders": "Charges, Wiberg's bond orders (both in intrinsic atomic orbitals) and frontier levels are ωB97M-V's in SMD. Atoms are numbered by their lines in that point's own structure, and angles are in degrees.", "free_energies": "A free energy adds to each method's energy the zero-point and thermal terms of a rigid rotor and harmonic oscillator, with Grimme's free-rotor entropy for soft modes, at 1 mol/L. Each state is the lowest arrangement that was found for it, with no symmetry number or entropy of conformers, so values are for one bond. Changes of conformer and of hydrogen bonds, the moves of protons away from an intermediate's centre or within the reactants' and products' complexes, and a metal's uptake of water are all taken to be fast.", "barriers_and_rates": "The barrier is the largest rise in free energy along the path, from the separate reactants, their complex, or any intermediate that is reached before that rise's top. B3LYP-D4, with estimated thermal terms, judges which minima off the path are so reached. But where such a minimum seemed deep enough to raise the barrier, and its way in lay within about 30 kJ/mol of that top, ωB97M-V at 25 °C settles it for all methods. Every method's barrier is along the path that is lowest by ωB97M-V, which needn't be its own lowest. Rates are Eyring's, with no tunnelling or recrossing. The continuum is that of pure water at 25 °C at every temperature, which is a rough stand-in for a hot or concentrated bath, and its own entropy is counted in the energy. Bringing molecules together costs a gas's entropy here, so a barrier from the separate reactants probably grows too fast with temperature, by roughly 15 kJ/mol in 100 K, and these rates give no reliable activation energy."}, "known_errors": "These calculations missed their check against measurements, in every method. On 31 measured rates of molecules in water, ωB97M-V's barriers are 13 kJ/mol (17%) off on average, which is over a hundredfold in rate. It orders 49 of 53 clearly different pairs of molecules' rates rightly, but its differences are about as far off as the measured ones are large. Against 19 etch rates of Si, Ge and their compounds, each taken as one site's barrier, it's 27 kJ/mol (30%) off, and orders only 16 of 21 clear pairs rightly, so it doesn't predict selectivities. Its 22 activation energies are 30 kJ/mol (51%) too low on average. No molecule tested an oxidation, fluoride's attack on Si, or any bond of Si or Ge but Si–O, and nothing tested HfO₂, ZrO₂, a low-k film or any III–V compound but AlN. For Si–N bonds, ωB97M-V's barriers are 38 kJ/mol (40%) too low on average against six etch rates of silicon nitride, and they wrongly make it faster than silica in dilute HF. H₃O⁺ has to stay beside the bond, and one of its own few waters attacks, so its barrier is probably higher than in a bath. Water's own path also runs in such a bath, so a barrier above water's doesn't mean that this etchant slows the step. In our own tests, three new searches in place of the one, with an earlier and less thorough way of following them up, moved 102 barriers by 4 kJ/mol (6%) on average, 13 of them by over 10, and by at most 26. Converging and vibrating the structures again in a triple-zeta basis on every atom moved 21 smaller cases' barriers by 1.2 kJ/mol (1.4%) on average, and by at most 4. The forces leave out the grid's response. Adding it, on a finer grid, moved 34 structures' free energies by 0.3 kJ/mol on average (0.4% of a typical barrier), and by at most 3.", "separate_reactants": {"about": "The zero of every level is the cluster alone at 1 mol/L, and the etchant together with its waters at 1 mol/L, each in the continuum.", "cluster": {"centre": "Si3", "centre's_charge": 2.08, "centre's_neighbours": [{"atoms": "Si3–N2", "group": "NH(C), which leaves", "length_ang": 1.656, "bond_order": 0.89, "charge": -0.91, "hydrogen_bonds_accepted": 0}, {"atoms": "Si3–F4", "group": "F", "length_ang": 1.6, "bond_order": 0.64, "charge": -0.58, "hydrogen_bonds_accepted": 0, "angle_from_the_leaving_atom": 117}, {"atoms": "Si3–F5", "group": "F", "length_ang": 1.595, "bond_order": 0.65, "charge": -0.58, "hydrogen_bonds_accepted": 0, "angle_from_the_leaving_atom": 113}, {"atoms": "Si3–F6", "group": "F", "length_ang": 1.592, "bond_order": 0.65, "charge": -0.57, "hydrogen_bonds_accepted": 0, "angle_from_the_leaving_atom": 111}], "highest_filled_eV": -9.917, "lowest_empty_eV": 0.813}, "etchant_with_its_waters": {"molecules": "H₃O⁺ + 3 H₂O", "highest_filled_eV": -12.24, "imaginary_modes_counted_as_real_per_cm": ["30i"]}}, "mechanism": "associative: the centre takes a new group, and the bond breaks afterwards", "lowest_path_found": [{"point": "the reactants' complex", "molecules": "SiCH₄NF₃ + H₃O⁺ + 3 H₂O", "energy_without_thermal_terms_by_ωB97M-V_kJ_per_mol": -22.6, "centre": "Si3", "centre's_charge": 2.1, "centre's_neighbours": [{"atoms": "Si3–N2", "group": "NH(C), which leaves", "length_ang": 1.687, "bond_order": 0.81, "charge": -0.88, "hydrogen_bonds_accepted": 1}, {"atoms": "Si3–F4", "group": "F", "length_ang": 1.589, "bond_order": 0.66, "charge": -0.56, "hydrogen_bonds_accepted": 0, "angle_from_the_leaving_atom": 110}, {"atoms": "Si3–F5", "group": "F", "length_ang": 1.591, "bond_order": 0.66, "charge": -0.56, "hydrogen_bonds_accepted": 0, "angle_from_the_leaving_atom": 116}, {"atoms": "Si3–F6", "group": "F", "length_ang": 1.585, "bond_order": 0.67, "charge": -0.56, "hydrogen_bonds_accepted": 0, "angle_from_the_leaving_atom": 110}], "imaginary_modes_counted_as_real_per_cm": ["19i"]}, {"point": "saddle 1", "what": "Between the two ends of its descents, Si3–O9 forms.", "unstable_mode_per_cm": "41i", "that_mode_mostly_changes": ["Si3–O9"], "free_energy_at_25_C_kJ_per_mol": {"ωB97M-V": 45.7, "PBE0-D3(BJ)": 45.1, "r²SCAN-D4": 42.5, "LC-ωPBE-D3(BJ)": 49.8, "CCSD(T)": 42.5, "ωB97M-V in C-PCM": 38.0}, "energy_without_thermal_terms_by_ωB97M-V_kJ_per_mol": -18.4, "centre": "Si3", "centre's_charge": 2.13, "centre's_neighbours": [{"atoms": "Si3–N2", "group": "NH₂(C), which leaves", "length_ang": 1.758, "bond_order": 0.64, "charge": -0.71, "hydrogen_bonds_accepted": 0}, {"atoms": "Si3–F4", "group": "F", "length_ang": 1.571, "bond_order": 0.69, "charge": -0.55, "hydrogen_bonds_accepted": 0, "angle_from_the_leaving_atom": 110}, {"atoms": "Si3–F5", "group": "F", "length_ang": 1.577, "bond_order": 0.69, "charge": -0.55, "hydrogen_bonds_accepted": 0, "angle_from_the_leaving_atom": 108}, {"atoms": "Si3–F6", "group": "F", "length_ang": 1.572, "bond_order": 0.69, "charge": -0.55, "hydrogen_bonds_accepted": 0, "angle_from_the_leaving_atom": 111}, {"atoms": "Si3–O9", "group": "OH₂", "length_ang": 3.002, "bond_order": 0.04, "charge": -0.79, "hydrogen_bonds_accepted": 1, "angle_from_the_leaving_atom": 64}]}, {"point": "intermediate 1", "what": "an adduct", "molecules": "SiCH₇NOF₃⁺ + 3 H₂O", "free_energy_at_25_C_kJ_per_mol": {"ωB97M-V": -18.7, "PBE0-D3(BJ)": -18.4, "r²SCAN-D4": -26.3, "LC-ωPBE-D3(BJ)": -18.5, "CCSD(T)": -19.8, "ωB97M-V in C-PCM": -21.4}, "energy_without_thermal_terms_by_ωB97M-V_kJ_per_mol": -93.7, "centre": "Si3", "centre's_charge": 2.05, "centre's_neighbours": [{"atoms": "Si3–N2", "group": "NH₂(C), which leaves", "length_ang": 1.911, "bond_order": 0.49, "charge": -0.63, "hydrogen_bonds_accepted": 0}, {"atoms": "Si3–F4", "group": "F", "length_ang": 1.617, "bond_order": 0.61, "charge": -0.59, "hydrogen_bonds_accepted": 0, "angle_from_the_leaving_atom": 88}, {"atoms": "Si3–F5", "group": "F", "length_ang": 1.615, "bond_order": 0.61, "charge": -0.59, "hydrogen_bonds_accepted": 0, "angle_from_the_leaving_atom": 89}, {"atoms": "Si3–F6", "group": "F", "length_ang": 1.614, "bond_order": 0.62, "charge": -0.59, "hydrogen_bonds_accepted": 0, "angle_from_the_leaving_atom": 90}, {"atoms": "Si3–O7", "group": "OH₂", "length_ang": 1.761, "bond_order": 0.54, "charge": -0.73, "hydrogen_bonds_accepted": 0, "angle_from_the_leaving_atom": 176}]}, {"point": "saddle 2", "what": "Between the two ends of its descents, H15 moves from O7 to O10.", "unstable_mode_per_cm": "487i", "that_mode_mostly_changes": ["O7–H15", "O10–H15"], "free_energy_at_25_C_kJ_per_mol": {"ωB97M-V": -18.1, "PBE0-D3(BJ)": -20.0, "r²SCAN-D4": -29.3, "LC-ωPBE-D3(BJ)": -19.4, "CCSD(T)": -16.8, "ωB97M-V in C-PCM": -19.5}, "energy_without_thermal_terms_by_ωB97M-V_kJ_per_mol": -89.1, "centre": "Si3", "centre's_charge": 2.04, "centre's_neighbours": [{"atoms": "Si3–N2", "group": "NH₂(C), which leaves", "length_ang": 1.929, "bond_order": 0.48, "charge": -0.62, "hydrogen_bonds_accepted": 0}, {"atoms": "Si3–F4", "group": "F", "length_ang": 1.625, "bond_order": 0.6, "charge": -0.59, "hydrogen_bonds_accepted": 0, "angle_from_the_leaving_atom": 87}, {"atoms": "Si3–F5", "group": "F", "length_ang": 1.622, "bond_order": 0.6, "charge": -0.59, "hydrogen_bonds_accepted": 0, "angle_from_the_leaving_atom": 88}, {"atoms": "Si3–F6", "group": "F", "length_ang": 1.621, "bond_order": 0.61, "charge": -0.59, "hydrogen_bonds_accepted": 0, "angle_from_the_leaving_atom": 89}, {"atoms": "Si3–O7", "group": "OH", "length_ang": 1.725, "bond_order": 0.59, "charge": -0.79, "hydrogen_bonds_accepted": 1, "angle_from_the_leaving_atom": 176}], "other_changing_bonds": [{"atoms": "O7–H15", "length_ang": 1.214, "bond_order": 0.41}, {"atoms": "O10–H15", "length_ang": 1.198, "bond_order": 0.43}]}, {"point": "intermediate 2", "what": "an adduct", "molecules": "SiCH₆NOF₃ + H₃O⁺ + 2 H₂O", "free_energy_at_25_C_kJ_per_mol": {"ωB97M-V": -35.1, "PBE0-D3(BJ)": -34.6, "r²SCAN-D4": -39.7, "LC-ωPBE-D3(BJ)": -36.4, "CCSD(T)": -32.7, "ωB97M-V in C-PCM": -24.9}, "energy_without_thermal_terms_by_ωB97M-V_kJ_per_mol": -114.2, "centre": "Si3", "centre's_charge": 2.02, "centre's_neighbours": [{"atoms": "Si3–N2", "group": "NH₂(C), which leaves", "length_ang": 1.931, "bond_order": 0.46, "charge": -0.63, "hydrogen_bonds_accepted": 0}, {"atoms": "Si3–F4", "group": "F", "length_ang": 1.67, "bond_order": 0.56, "charge": -0.62, "hydrogen_bonds_accepted": 0, "angle_from_the_leaving_atom": 178}, {"atoms": "Si3–F5", "group": "F", "length_ang": 1.628, "bond_order": 0.6, "charge": -0.6, "hydrogen_bonds_accepted": 0, "angle_from_the_leaving_atom": 88}, {"atoms": "Si3–F6", "group": "F", "length_ang": 1.629, "bond_order": 0.6, "charge": -0.6, "hydrogen_bonds_accepted": 0, "angle_from_the_leaving_atom": 87}, {"atoms": "Si3–O9", "group": "OH", "length_ang": 1.665, "bond_order": 0.69, "charge": -0.86, "hydrogen_bonds_accepted": 1, "angle_from_the_leaving_atom": 89}]}, {"point": "saddle 3", "what": "Between the two ends of its descents, Si3–N2 breaks and H23 moves from O10 to N2.", "unstable_mode_per_cm": "211i", "that_mode_mostly_changes": ["N2–H23"], "free_energy_at_25_C_kJ_per_mol": {"ωB97M-V": 19.8, "PBE0-D3(BJ)": 19.9, "r²SCAN-D4": 12.2, "LC-ωPBE-D3(BJ)": 24.8, "CCSD(T)": 22.5, "ωB97M-V in C-PCM": 24.9}, "energy_without_thermal_terms_by_ωB97M-V_kJ_per_mol": -45.1, "centre": "Si3", "centre's_charge": 2.11, "centre's_neighbours": [{"atoms": "Si3–N2", "group": "NH₂(C), which leaves", "length_ang": 2.872, "bond_order": 0.08, "charge": -0.69, "hydrogen_bonds_accepted": 1}, {"atoms": "Si3–F4", "group": "F", "length_ang": 1.585, "bond_order": 0.66, "charge": -0.56, "hydrogen_bonds_accepted": 0, "angle_from_the_leaving_atom": 79}, {"atoms": "Si3–F5", "group": "F", "length_ang": 1.591, "bond_order": 0.65, "charge": -0.57, "hydrogen_bonds_accepted": 0, "angle_from_the_leaving_atom": 176}, {"atoms": "Si3–F6", "group": "F", "length_ang": 1.59, "bond_order": 0.65, "charge": -0.56, "hydrogen_bonds_accepted": 0, "angle_from_the_leaving_atom": 76}, {"atoms": "Si3–O10", "group": "OH", "length_ang": 1.609, "bond_order": 0.79, "charge": -0.88, "hydrogen_bonds_accepted": 1, "angle_from_the_leaving_atom": 71}], "other_changing_bonds": [{"atoms": "N2–H23", "length_ang": 2.028, "bond_order": 0.05}], "other_imaginary_modes_counted_as_real_per_cm": ["55i"]}, {"point": "the products' complex", "molecules": "SiH₂O₂F₃⁻ + CH₆N⁺ + H₃O⁺ + H₂O", "energy_without_thermal_terms_by_ωB97M-V_kJ_per_mol": -150.8, "centre": "Si3", "centre's_charge": 2.02, "centre's_neighbours": [{"atoms": "Si3–N2", "group": "NH₃(C), which leaves", "length_ang": 3.815, "bond_order": 0, "charge": -0.47, "hydrogen_bonds_accepted": 0}, {"atoms": "Si3–F4", "group": "F", "length_ang": 1.701, "bond_order": 0.51, "charge": -0.65, "hydrogen_bonds_accepted": 0}, {"atoms": "Si3–F5", "group": "F", "length_ang": 1.637, "bond_order": 0.6, "charge": -0.6, "hydrogen_bonds_accepted": 0}, {"atoms": "Si3–F6", "group": "F", "length_ang": 1.686, "bond_order": 0.51, "charge": -0.65, "hydrogen_bonds_accepted": 0}, {"atoms": "Si3–O7", "group": "OH", "length_ang": 1.671, "bond_order": 0.69, "charge": -0.89, "hydrogen_bonds_accepted": 1}, {"atoms": "Si3–O8", "group": "OH", "length_ang": 1.692, "bond_order": 0.64, "charge": -0.83, "hydrogen_bonds_accepted": 1}], "imaginary_modes_counted_as_real_per_cm": ["24i"]}], "barrier": {"at_25_C_kJ_per_mol": {"ωB97M-V": 66.1, "PBE0-D3(BJ)": 57.8, "r²SCAN-D4": 62.2, "LC-ωPBE-D3(BJ)": 70.6, "CCSD(T)": 64.2, "ωB97M-V in C-PCM": 69.0}, "range_over_the_methods_kJ_per_mol": 12.8, "that_range_as_percent_of_ωB97M-V's_barrier": 19, "by_ωB97M-V_it_runs": "from intermediate 3, a side well that is reached more easily than that top, to saddle 3", "its_parts_by_ωB97M-V_kJ_per_mol": {"energy_in_a_vacuum": 59.0, "the_continuum": 29.0, "zero_point_energy": -13.8, "thermal_enthalpy": 4.1, "minus_T_times_entropy": -12.3}, "the_same_rise_by_the_structures'_B3LYP-D4_kJ_per_mol": 59.3, "the_same_rise_in_repeats_kJ_per_mol": {"ωB97M-V/def2-QZVPPD": 62.1, "ωB97M-V by Psi4": 66.0}}, "rates": [{"celsius": 25, "barrier_by_ωB97M-V_kJ_per_mol": 66.1, "log10_of_the_rate_per_second_with_1_mol_per_L_of_etchant": {"ωB97M-V": 1.2, "PBE0-D3(BJ)": 2.7, "r²SCAN-D4": 1.9, "LC-ωPBE-D3(BJ)": 0.4, "CCSD(T)": 1.5, "ωB97M-V in C-PCM": 0.7}}, {"celsius": 80, "barrier_by_ωB97M-V_kJ_per_mol": 64.8, "log10_of_the_rate_per_second_with_1_mol_per_L_of_etchant": {"ωB97M-V": 3.3, "PBE0-D3(BJ)": 4.5, "r²SCAN-D4": 3.9, "LC-ωPBE-D3(BJ)": 2.6, "CCSD(T)": 3.6, "ωB97M-V in C-PCM": 2.9}}, {"celsius": 160, "barrier_by_ωB97M-V_kJ_per_mol": 69.7, "log10_of_the_rate_per_second_with_1_mol_per_L_of_etchant": {"ωB97M-V": 4.5, "PBE0-D3(BJ)": 4.6, "r²SCAN-D4": 4.9, "LC-ωPBE-D3(BJ)": 4.1, "CCSD(T)": 4.8, "ωB97M-V in C-PCM": 4.6}}], "other_minima": [{"point": "intermediate 3", "what": "an adduct", "molecules": "SiCH₉NO₂F₃⁺ + 2 H₂O", "free_energy_at_25_C_kJ_per_mol": {"ωB97M-V": -46.3, "PBE0-D3(BJ)": -37.9, "r²SCAN-D4": -50.0, "LC-ωPBE-D3(BJ)": -45.8, "CCSD(T)": -41.7, "ωB97M-V in C-PCM": -44.1}, "energy_without_thermal_terms_by_ωB97M-V_kJ_per_mol": -133.1, "centre": "Si3", "centre's_charge": 1.96, "centre's_neighbours": [{"atoms": "Si3–N2", "group": "NH₂(C), which leaves", "length_ang": 1.917, "bond_order": 0.48, "charge": -0.62, "hydrogen_bonds_accepted": 0}, {"atoms": "Si3–F4", "group": "F", "length_ang": 1.662, "bond_order": 0.55, "charge": -0.63, "hydrogen_bonds_accepted": 0, "angle_from_the_leaving_atom": 91}, {"atoms": "Si3–F5", "group": "F", "length_ang": 1.661, "bond_order": 0.53, "charge": -0.63, "hydrogen_bonds_accepted": 0, "angle_from_the_leaving_atom": 89}, {"atoms": "Si3–F6", "group": "F", "length_ang": 1.661, "bond_order": 0.54, "charge": -0.63, "hydrogen_bonds_accepted": 0, "angle_from_the_leaving_atom": 94}, {"atoms": "Si3–O7", "group": "OH₂", "length_ang": 1.878, "bond_order": 0.41, "charge": -0.69, "hydrogen_bonds_accepted": 0, "angle_from_the_leaving_atom": 87}, {"atoms": "Si3–O10", "group": "OH₂", "length_ang": 1.833, "bond_order": 0.46, "charge": -0.69, "hydrogen_bonds_accepted": 0, "angle_from_the_leaving_atom": 176}]}], "net_reaction": {"about": "That bond's reaction with the neutral reagent, between separate molecules in the continuum with no explicit water, each at 1 mol/L but for water, which is pure. Against eight measured equilibria, ωB97M-V's net reactions are 28 kJ/mol (109%) too favourable for the four in which HF replaces a borate's OH, and 6 (47%) off on average for the rest.", "smiles": "CN[Si](F)(F)F + O >> CN + O[Si](F)(F)F", "free_energy_at_25_C_kJ_per_mol": {"ωB97M-V": -38.4, "PBE0-D3(BJ)": -36.4, "r²SCAN-D4": -42.1, "LC-ωPBE-D3(BJ)": -33.9, "CCSD(T)": -40.1, "ωB97M-V in C-PCM": -38.9}, "energy_without_thermal_terms_by_ωB97M-V_kJ_per_mol": -28.3}, "other_saddles_or_held_points": {"about": "These are the structures' own B3LYP-D4 energies, with no thermal terms, above the reactants' complex. None is on the paths above.", "list": [{"between": ["intermediate 3", "intermediate 2"], "is_a_saddle": true, "energy_kJ_per_mol": -48.9, "changing_bonds_ang": ["Si–O 3.08", "O–H 1.05", "O–H 1.45"]}, {"between": ["intermediate 3", "intermediate 1"], "is_a_saddle": true, "energy_kJ_per_mol": -39.7, "changing_bonds_ang": ["Si–O 3.16"]}, {"between": ["the products' complex", "intermediate 3"], "is_a_saddle": true, "energy_kJ_per_mol": 9.0, "changing_bonds_ang": ["N–Si 2.84", "N–H 2.05", "O–H 1.44", "O–H 1.05"]}, {"between": ["the reactants' complex", "an adduct"], "is_a_saddle": true, "energy_kJ_per_mol": 9.6, "changing_bonds_ang": ["Si–O 3.23"]}, {"between": ["the reactants' complex", "intermediate 2"], "is_a_saddle": false, "energy_kJ_per_mol": 11.7, "changing_bonds_ang": ["Si–O 3.37"]}, {"between": ["intermediate 2", "an adduct"], "is_a_saddle": true, "energy_kJ_per_mol": 16.7, "changing_bonds_ang": ["N–H 1.57", "O–H 1.18", "O–H 1.24", "O–H 1.06"]}, {"between": ["intermediate 2", "an adduct"], "is_a_saddle": true, "energy_kJ_per_mol": 28.5, "changing_bonds_ang": ["O–H 1.23", "O–H 1.52", "O–H 1.19", "O–H 1.74", "O–H 1.04"]}]}, "starts_in_the_search": 8514, "series": ["SiF₃ bound to N, in which what changes is the group that leaves", "SiF₃–NHCH₃ with each etchant"], "structures_ang": {"the separate cluster": ["C -0.523 1.224 -0.554", "N -0.213 -0.210 -0.536", "Si 0.523 -1.045 0.690", "F 2.079 -0.759 0.933", "F -0.122 -0.730 2.115", "F 0.427 -2.613 0.435", "H -1.557 1.390 -0.894", "H 0.160 1.780 -1.216", "H -0.431 1.644 0.458", "H -0.342 -0.680 -1.432"], "the reactants' complex": ["C 1.903 1.560 -1.430", "N 0.421 1.539 -1.332", "Si -0.480 0.371 -2.150", "F -0.088 -1.083 -1.644", "F -0.299 0.321 -3.729", "F -2.027 0.594 -1.881", "O -0.976 -2.463 0.958", "O 0.079 1.049 1.363", "O -2.208 -0.051 1.492", "O 1.354 -1.135 1.627", "H 2.307 2.195 -0.630", "H 2.296 0.544 -1.291", "H 2.244 1.945 -2.403", "H 0.028 2.483 -1.389", "H -2.633 -0.043 2.364", "H -0.979 -2.649 0.005", "H -1.258 -3.291 1.380", "H 0.674 0.214 1.519", "H 0.183 1.279 0.384", "H -0.888 0.690 1.466", "H -1.909 -0.981 1.346", "H 0.598 -1.747 1.451", "H 1.658 -1.341 2.525"], "saddle 1": ["C 1.394 -0.420 -2.479", "N 0.845 -0.113 -1.115", "Si 1.964 0.530 0.079", "F 1.181 0.940 1.378", "F 2.632 1.822 -0.529", "F 3.104 -0.503 0.403", "O -1.674 -0.897 2.430", "O -1.157 1.654 -1.257", "O 0.391 -1.893 0.895", "O -2.330 1.509 1.168", "H 1.773 0.504 -2.931", "H 0.575 -0.824 -3.085", "H 2.198 -1.161 -2.395", "H 0.448 -0.974 -0.667", "H -2.462 -1.459 2.501", "H -1.388 -0.755 3.347", "H -2.089 0.679 1.642", "H 0.010 0.570 -1.213", "H -1.829 1.458 -1.928", "H 0.442 -2.860 0.919", "H -0.369 -1.642 1.470", "H -2.031 2.227 1.747", "H -1.628 1.608 -0.380"], "intermediate 1": ["C 3.246 -1.610 1.207", "N 1.887 -1.510 1.812", "Si 0.484 -0.770 0.746", "F -0.495 -0.930 2.023", "F 0.756 -1.916 -0.359", "F 1.298 0.619 0.626", "O -0.872 -0.195 -0.219", "O -2.402 1.796 0.431", "O -2.521 2.256 -2.376", "O -0.796 0.210 -2.680", "H 3.584 -0.608 0.918", "H 3.940 -2.039 1.940", "H 3.198 -2.255 0.322", "H 1.601 -2.447 2.126", "H -0.802 -0.089 -1.268", "H 1.955 -0.964 2.680", "H -1.458 0.560 0.119", "H -1.994 2.474 0.994", "H -3.235 1.561 0.873", "H -2.536 2.237 -1.395", "H -2.198 3.140 -2.609", "H -1.211 -0.500 -3.196", "H -1.429 0.980 -2.715"], "saddle 2": ["C 3.258 -1.583 1.220", "N 1.887 -1.538 1.798", "Si 0.474 -0.772 0.731", "F -0.501 -1.019 2.006", "F 0.812 -1.886 -0.398", "F 1.284 0.632 0.723", "O -0.831 -0.193 -0.237", "O -2.413 1.850 0.414", "O -2.476 2.223 -2.372", "O -0.878 0.182 -2.615", "H 3.582 -0.563 0.982", "H 3.949 -2.029 1.947", "H 3.244 -2.188 0.306", "H 1.613 -2.492 2.063", "H -0.815 -0.065 -1.444", "H 1.924 -1.029 2.689", "H -1.407 0.542 0.116", "H -2.018 2.546 0.966", "H -3.254 1.629 0.847", "H -2.513 2.232 -1.388", "H -2.100 3.080 -2.625", "H -1.325 -0.545 -3.079", "H -1.498 0.986 -2.651"], "intermediate 2": ["C 0.299 0.819 1.558", "N 1.033 -0.376 1.063", "Si 0.157 -2.095 1.121", "F -0.555 -3.604 1.192", "F 0.063 -1.925 2.737", "F 1.540 -2.717 0.525", "O -0.820 0.280 -1.807", "O -1.900 2.493 -1.114", "O -1.014 -1.489 0.104", "O 1.754 0.468 -1.752", "H -0.609 0.959 0.961", "H 0.937 1.708 1.469", "H 0.025 0.668 2.609", "H 1.352 -0.184 0.100", "H 0.188 0.419 -1.864", "H -1.259 1.166 -1.520", "H 1.902 -0.464 1.603", "H -2.823 2.558 -1.410", "H -1.940 2.570 -0.146", "H -0.955 -0.391 -1.064", "H -1.732 -2.106 -0.112", "H 2.147 1.349 -1.861", "H 2.213 -0.103 -2.390"], "saddle 3": ["C 1.461 -1.568 -1.725", "N 1.526 -2.047 -0.337", "Si -0.434 -1.038 1.503", "F -0.095 -2.446 2.148", "F -1.478 -0.368 2.500", "F -1.265 -1.290 0.171", "O -1.495 0.909 -1.842", "O -1.939 2.441 0.130", "O 0.244 2.732 1.314", "O 0.785 0.008 1.405", "H 1.965 -2.236 -2.445", "H 0.409 -1.467 -2.030", "H 1.928 -0.573 -1.795", "H 2.502 -2.194 -0.064", "H -1.037 2.579 0.665", "H 1.091 -2.970 -0.268", "H -1.344 0.002 -1.525", "H -1.756 1.802 -0.671", "H -2.578 2.002 0.722", "H 0.571 1.814 1.446", "H 0.155 3.113 2.203", "H -0.672 1.157 -2.296", "H 1.456 -0.362 0.789"], "the products' complex": ["C 0.729 0.490 2.753", "N 0.339 1.183 1.500", "Si 1.550 -0.844 -1.496", "F 2.456 -0.328 -2.839", "F 2.393 -2.247 -1.465", "F 0.612 -1.365 -0.195", "O 2.079 0.442 -0.570", "O 0.134 -0.784 -2.420", "O -2.320 0.270 0.673", "O -2.174 -1.042 -1.529", "H 0.736 -0.590 2.567", "H 1.730 0.826 3.051", "H 0.003 0.731 3.540", "H -0.604 0.886 1.184", "H -2.258 -0.502 -0.657", "H 0.314 2.201 1.629", "H 2.665 1.068 -1.021", "H 0.225 -0.488 -3.339", "H 1.012 0.976 0.727", "H -2.670 -0.295 1.383", "H -2.936 1.021 0.619", "H -1.199 -0.925 -1.925", "H -2.816 -0.685 -2.169"], "intermediate 3": ["C 2.119 0.679 -2.366", "N 0.744 0.262 -1.987", "Si -0.041 0.927 -0.369", "F -0.647 2.243 -1.181", "F -1.371 -0.027 -0.655", "F 1.337 1.729 0.100", "O 0.693 -0.569 0.499", "O -2.203 -0.207 2.520", "O -0.898 -2.401 1.455", "O -0.843 1.455 1.193", "H 2.156 1.772 -2.450", "H 2.823 0.349 -1.594", "H 2.387 0.226 -3.330", "H 0.714 -0.763 -1.958", "H 1.411 -0.412 1.134", "H 0.107 0.516 -2.750", "H 0.094 -1.304 0.856", "H -3.147 -0.180 2.297", "H -1.877 -1.083 2.206", "H -0.484 -3.042 2.056", "H -1.349 -2.931 0.777", "H -1.427 0.786 1.739", "H -0.300 1.974 1.810"]}, "run_times": ["search by a learned potential (OrbMol-v2) plus a model of solvation, 2 runs (13 to 23 atoms): 310 to 1,607 s each on 16 vCPUs (AMD EPYC).", "convergence of saddles, with the descents to their ends, by B3LYP-D4 in C-PCM water, in PySCF, 12 runs (23 atoms): 277 to 985 s each on 8 vCPUs (AMD EPYC, Intel Xeon).", "relaxation of the lowest candidates by B3LYP-D4 in C-PCM water, in PySCF, 7 runs (23 atoms): 60 to 739 s each on 8 vCPUs (AMD EPYC, Intel Xeon).", "vibrations by B3LYP-D4 in C-PCM water, in PySCF, 8 runs (23 atoms): 432 to 858 s each on 16 vCPUs (AMD EPYC, Intel Xeon).", "def2-TZVPD single points in PySCF, in four functionals in SMD water, and in ωB97M-V also in C-PCM and a vacuum, 18 runs (3 to 23 atoms): 18 to 789 s each on 4 vCPUs (AMD EPYC).", "search by a learned potential (OrbMol-v2) plus a model of solvation, 4 runs (3 to 10 atoms): 10 to 240 s each on 4 vCPUs (AMD EPYC).", "relaxation of the lowest candidates by B3LYP-D4 in C-PCM water, in PySCF, 5 runs (3 to 13 atoms): 12 to 107 s each on 4 vCPUs (AMD EPYC).", "vibrations by B3LYP-D4 in C-PCM water, in PySCF, 5 runs (3 to 13 atoms): 7 to 149 s each on 4 vCPUs (AMD EPYC, Intel Xeon).", "ωB97M-V/def2-QZVPPD single point in SMD water, in PySCF, 8 runs (23 atoms): 284 to 617 s each on 8 vCPUs (AMD EPYC, Intel Xeon).", "ωB97M-V/def2-QZVPPD single point in SMD water, in PySCF, 2 runs (10 to 13 atoms): 58 to 79 s each on 4 vCPUs (AMD EPYC, Intel Xeon)."]}